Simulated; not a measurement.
{"formula": "TlCeS2", "space_group": "R-3m", "property": "refractive index and optical absorption", "method": {"name": "r²SCAN+rVV10 by independent particles, moved to HSE06's gap, without excitons, local fields, phonons or spin–orbit coupling", "program": "dft", "known_error": "We have no test on magnets, and in our tests on 54 other crystals with direct gaps over 1.2 eV, it missed the refractive index measured below the gap by 3% on average."}, "notes": ["Spin–orbit coupling, which is left out, splits a partly filled f shell, and may change the gap and this spectrum markedly.", "The onsets share the error of HSE06's gap. We have no test on such magnets, and in our tests on 44 magnetic insulators of 3d metals HSE06 missed the measured gap by 0.7 eV on average.", "Coordinates of k are in the reciprocal axes of the conventional cell.", "The remaining notes are on the crystal's structure and ground state.", "r²SCAN leaves the 4f electron of trivalent Ce at the Fermi level, which can make an insulator a metal. A partly filled 4f shell has several states in r²SCAN, and a calculation can end in one that is up to 0.1 eV per atom above the lowest.", "With spin–orbit coupling a gap in r²SCAN+rVV10 is usually too narrow, so it needn't be nearer the real one than the gap without.", "r²SCAN+rVV10 can choose the wrong magnetic order, or give one to a crystal that really has none."], "caution": "Some of these results are doubtful; see the notes after them.", "values": {"refractive_index_at_long_wavelengths": 2.29, "electronic_permittivity": 5.25, "refractive_index_at_589_nm": 2.37, "refractive_index_at_589_nm_by_polarisation": {"across c": 2.37, "along c": 2.36}, "birefringence_at_long_wavelengths": 0.007, "birefringence_at_589_nm": 0.012, "abbe_number": null, "onset_of_direct_absorption_at_1_per_μm_eV": 3.21, "onset_above_band_gap_eV": 0.67, "onset_of_direct_absorption_at_10_per_μm_eV": 5.39, "direct_absorption_at_589_nm_per_μm": 0, "efficiency_of_an_ideal_solar_cell_0.5_μm_thick_by_direct_absorption_percent": 2.0}, "structure": {"cell": {"a": 4.197, "c": 22.131}, "sites": [["Tl", "3a", 0, 0, 0], ["Ce", "3b", 0, 0, 0.5], ["S", "6c", 0, 0, 0.2355]], "relaxed_in": "r²SCAN+rVV10", "starting_structure": "a calculated one from the Open Quantum Materials Database"}, "ground_state": {"method": "r²SCAN+rVV10", "program": "dft", "energy_above_hull_meV_per_atom": 0, "magnetic_order": "ferromagnetic", "kind_of_order_is_decided_in_this_method": false}, "notes_on_the_results": {"notes": ["Every transition is moved up by 2.39 eV, which makes the least direct gap 3.21 eV, as in HSE06. The band gap in HSE06 is 2.54 eV, and without a phonon or the flip of a spin nothing is absorbed between the two.", "The transition across r²SCAN+rVV10's least direct gap, at a point near k = (0.24, 0.38, 1), is weak: its Kane energy 2|p|²/m is 0.02 eV, as a mean over polarisations (0.02 across c and 0.01 along c). The first transition at that point whose mean Kane energy is 1 eV or more lies 2.87 eV higher.", "The polarisations' onsets lie close together: their spread, from where one reaches 1 per μm to where all do, is 0.02 eV.", "Up to 10 eV, the mean ε₂, smoothed by 0.1 eV, has peaks of 0.66 at 3.3 eV and 13 at 7.0 eV.", "The mean index rises by 0.0634 from 656 to 486 nm, for an Abbe number of 21.6, which doesn't count, since with the flip of a spin the crystal could absorb some of that light across its band gap.", "Sunlight (AM1.5G) offers 5.7 mA/cm² above the band gap of 2.54 eV, of which a film 500 nm thick on a mirror, with no reflection at its front, absorbs 1.0 by direct transitions. With only the radiative loss of a perfect absorber with that gap, a film's efficiency would be 2.0%. That is as uncertain as the absorption near the edge.", "The shift exceeds the gap that it corrects, so the strength of the absorption near the edge is uncertain. Where that absorption is strong, the index is uncertain too, even at long wavelengths. In a magnet one shift for all transitions is crude, and those within an ion's own shell, which colour many such crystals, are missing. With Tl, spin–orbit coupling could lower the edge by anything from almost nothing to about 1.2 eV, and no value from this spectrum is corrected for that. If p, d or f levels of Tl form a band edge, spin–orbit coupling mixes them, which can brighten a weak or forbidden transition, though not one that parity forbids. r²SCAN+rVV10 misplaces the f levels of Ce, so the transitions from or to them are unreliable.", "The remaining notes are on the crystal's structure and ground state.", "The magnetic order is undecided, since the lowest states are too close to rank with confidence.", "Beside the open 4f shell of trivalent Ce, the gap in r²SCAN+rVV10 usually opens at the 4f levels, and one of this size was typically a third of HSE06's in our tests."]}, "run_times": {"this_property": ["HSE06 single point with band energies (4 atoms, 64 k-points, bands at 5 k-points, spin-polarised): 48 s on 16 vCPUs (AMD EPYC).", "r²SCAN+rVV10 single point with independent-particle optics, 2 runs (4 atoms, 392 k-points, spin-polarised): 40 s (1 k-point for the optics, 19 empty bands) and 2.7 min (33 empty bands, k·p interpolation between the k-points) on 4 vCPUs (Intel Xeon).", "Together these used 26 vCPU-minutes."]}}